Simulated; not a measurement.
{"formula": "InSb", "space_group": "F-43m", "property": "the elastic constants, and the bulk, shear and Young's moduli", "method": {"name": "small strains, starting from the crystal as relaxed in LDA", "program": "our DFT code", "run_in": "LDA", "as_run": ["Our DFT code strained the relaxed crystal, in LDA."], "in_general": "The cell is strained slightly along each independent direction, its atoms are relaxed, and the elastic constants are read from the stresses, in the ground state's own method and magnetic order. The moduli are Hill's means for a dense polycrystal at 0 K. They say how a perfect crystal gives at first, and nothing of when it yields or breaks. Our DFT code, VASP or ABINIT gives the forces and stresses, and our own scripts fit the constants to them. Outside our DFT code they also relax the atoms, and they correct VASP's stress for its cutoff."}, "notes": ["Our DFT code strained the relaxed crystal, in LDA."], "structure": {"cell": {"a": 6.45}, "sites": [["In", "4a", 0, 0, 0], ["Sb", "4c", 0.25, 0.25, 0.25]], "relaxed_in": "LDA", "starting_structure": "a measured one from the Crystallography Open Database"}, "values": {"bulk_modulus_in_GPa": 46, "shear_modulus_in_GPa": 22, "Young's_modulus_in_GPa": 58}, "notes_on_the_results": {"notes": ["Elastic constants in GPa (atoms relaxed under strains of about 2%): C₁₁ = 66.0, C₁₂ = 36.7, C₄₄ = 29.5.", "A polycrystal, by Hill's mean: bulk modulus 46.5 GPa, shear modulus 22.3 GPa, Young's modulus 57.7 GPa, Poisson's ratio 0.29."]}, "run_times": {"this_calculation": ["Our DFT code, LDA relaxation in a fixed cell for the elastic constants, 2 runs (2 atoms, 18×18×18 k-mesh, 3 steps): 29 to 30 s each on 16 vCPUs (Intel Xeon)."]}}